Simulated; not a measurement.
{"property": "migration barrier of a dopant or an impurity", "host": "SnO2", "host_structure": "rutile", "guest": "Ni", "defect": "interstitial Ni", "charge": 2, "unpaired_electrons": 2, "choice_of_charge": "A rough first look in r²SCAN tried the charges +2, +1 and 0, and set aside +1 and 0, for which it had no lowest form that held its carriers. This one was taken as the only one left. It needn't be the stable one at a given Fermi level.", "definition": "The highest point of the lowest path that was found on which the guest can travel without end in at least one direction, counted from the defect's lowest form (a form is a relaxed local minimum), at a fixed charge and spin. As for diffusion in equilibrium, the path needn't pass through that form, though a guest that starts there has to get out of it first. The guest may take a host atom's site while that atom stays beside it (within 3.3 Å for the lowest form, unless the path has a lower one, and about 4.7 Å on the way, or 0.3 Å more in the larger cell). It leaves out the energy to form the defect, and any trapping at others.", "method": "Plane-wave PAW DFT in our DFT code, on the host's r²SCAN lattice, with the supercell fixed and all atoms free. Forms were relaxed from many starts and joined by climbing-image elastic bands, in r²SCAN at 420 eV, in 72 sites with one mean-value k-point. The search then went on from its low forms and hops in 270 sites with one mean-value k-point. In all it took 61 relaxations and 28 bands in r²SCAN. r²SCAN's barrier is from single points on the deciding structures, at 520 eV with 2×2×2 k-points. HSE06's adds to each of those the change from r²SCAN to HSE06 in the 72-site cell, where both relaxed the forms and the bands. HSE06 had no search of its own. The number of unpaired electrons was held, and a path on which it changes could be lower. A charged cell has a uniform background, and no correction, which would nearly cancel in a barrier. There is no zero-point, thermal, spin–orbit or added dispersion term.", "known_errors": "Against measured barriers of interstitials, r²SCAN missed 13 in covalent semiconductors, mostly silicon, by 0.11 eV on average (at worst 0.75 too low); 5 of H, Li and He in TiO₂, SnO₂ and In₂O₃ by 0.42 eV on average (at worst 1.15 too low); and 10 loosely measured ones, most in nitrides, by 0.43 eV on average (at worst 1.15 too low). HSE06 did about as well. None was of a halogen or in HfO₂, ZrO₂ or Al₂O₃, and a measured barrier can include trapping or be along a harder direction. The search can miss a lower form or path. A second one, with other random starts and twice the effort, moved 3 of 97 barriers by over 0.1 eV. VASP, on the same structures, came within 0.02 eV of 18 r²SCAN barriers of closed-shell defects in hosts with a gap, on average, and 0.11 at worst.", "doubts": ["Some of these results are doubtful; see the notes after them."], "migration_barrier_eV": {"r2SCAN": 0.88, "HSE06": 0.8}, "r2SCAN_barrier_is_for_travel": "along [0 0 1]", "directions": {"about": "These are r²SCAN's as relaxed, and those by extent count from form A. Directions and planes are in the conventional cell, and stand for their equivalents, which together may span more dimensions than one path does. All but the lowest had a lighter search, and so are upper bounds.", "r2SCAN_barriers_by_extent_of_travel_eV": {"along [0 0 1]": 0.88, "in all three dimensions": 2.26}}, "path": {"about": "Structures and energies here are r²SCAN's as relaxed, before the final single points, and energies count from form A. A letter stands for all of a form's copies by symmetry, and a hop may be taken either way. Up to five of the lowest forms are listed, with those on the path. Other atoms than those named may lie well off their sites.", "forms": {"A": {"r2SCAN_energy_eV": 0.0, "is": "Ni between the sites. Nearest to the guest are 2 O at 1.91 Å and 4 O at 2.14 Å."}}, "hops": [{"hop": 1, "between": ["A", "A"], "largest_moves": "Ni by 1.6 Å", "r2SCAN_energies_along_it_eV": [0.0, 0.29, 0.88, 0.27, 0.0], "is_the_highest": true, "its_moments_or_occupations_change_on_the_way": true}], "a_sequence_of_hops_that_repeats": [1], "at_the_highest_saddle": "Nearest to the guest are 4 O at 1.92 Å."}, "r2SCAN_as_relaxed_by_sites_in_the_supercell_eV": {"72": 0.88, "270": 0.88, "72, for the larger cell's form and saddle": 0.88}, "structures": {"about": "The cells are the host's r²SCAN ones. The atoms are those within 4.5 Å of the guest, in Å from it, as r²SCAN relaxed them. The saddle needn't lie beside the lowest form.", "space_group": "P4_2/mnm (136)", "conventional_cell_ang": [[4.76, 0.0, 0.0], [0.0, 4.76, 0.0], [0.0, 0.0, 3.2]], "supercell_ang": [[14.28, 0.0, 0.0], [0.0, 14.28, 0.0], [0.0, 0.0, 16.002]], "lowest_form": ["Ni 0.00 0.00 0.00", "O 1.05 1.59 0.00", "O -1.05 -1.59 0.00", "O 1.34 -0.82 1.46", "O -1.34 0.82 -1.46", "O -1.34 0.82 1.46", "O 1.34 -0.82 -1.46", "Sn 2.64 0.05 0.00", "Sn -2.64 -0.05 0.00", "Sn 0.00 2.49 1.62", "Sn 0.00 -2.49 1.62", "Sn 0.00 2.49 -1.62", "Sn 0.00 -2.50 -1.62", "O -0.94 3.32 0.00", "O 0.94 -3.32 0.00", "O 0.91 1.47 -3.17", "O 0.91 1.47 3.17", "O -0.91 -1.47 3.17", "O -0.91 -1.47 -3.17", "O 3.35 0.93 -1.65", "O 3.35 0.93 1.65", "O -3.35 -0.93 -1.65", "O -3.35 -0.93 1.65", "Sn 2.34 0.00 3.20", "Sn -2.34 0.00 3.20", "Sn 2.35 0.00 -3.20", "Sn -2.35 0.00 -3.20", "O 3.88 -1.50 0.00", "O -3.88 1.50 0.00", "O 1.46 3.89 1.60", "O 1.46 3.89 -1.60", "O -1.46 -3.89 1.60", "O -1.46 -3.89 -1.60"], "highest_saddle": ["Ni 0.00 0.00 0.00", "O -0.97 -1.48 -0.74", "O 0.97 1.48 -0.74", "O 1.48 -0.97 0.74", "O -1.48 0.97 0.74", "Sn -2.61 -0.02 -0.84", "Sn 2.61 0.02 -0.84", "Sn 0.02 -2.61 0.85", "Sn -0.02 2.61 0.85", "O -1.45 0.88 -2.33", "O 1.45 -0.88 -2.33", "O -0.88 -1.45 2.33", "O 0.88 1.45 2.33", "Sn 0.01 -2.40 -2.41", "Sn -0.01 2.40 -2.41", "Sn -2.40 -0.01 2.41", "Sn 2.40 0.01 2.41", "O 0.93 -3.33 -0.81", "O -0.93 3.33 -0.81", "O -3.33 -0.93 0.81", "O 3.33 0.93 0.81", "O -3.34 -0.95 -2.45", "O 3.34 0.96 -2.45", "O 0.95 -3.34 2.46", "O -0.95 3.34 2.46", "O -1.49 -3.90 0.81", "O 1.49 3.90 0.81", "O -3.90 1.49 -0.80", "O 3.90 -1.49 -0.80", "O -0.90 -1.44 -3.98", "O 0.90 1.44 -3.98", "O -1.44 0.90 3.98", "O 1.44 -0.90 3.98"]}, "notes_on_the_results": {"doubts": ["By the program's test, r²SCAN's top is a crossing of two electronic states, and not a smooth saddle."]}, "warnings_in_any_run_including_those_set_aside": {"cutoff_below_recommended": "The cutoff of 420 eV is below the recommended 500 eV.", "changed_orbitals": "An atom's p, d or f electrons moved to other orbitals or atoms between two SCF runs.", "changed_spin": "The magnetic moment of an atom or the cell changed by 0.3 Bohr magnetons between two SCF runs.", "lost_moment": "An atom or the cell lost its initial magnetic moment.", "neb_electronic_states": "The barrier may be based on energies from two different electronic states.", "band_order_not_read": "Two electronic states cross at the path's highest point.", "neb_end_point": "The last end point is at least 1.014 eV higher than another geometry on the same side of the energy maximum, so the barrier from this end point is underestimated."}, "run_times": ["a first look at one charge, with several r²SCAN relaxations side by side, in our DFT code (73 atoms): 243 s on 16 vCPUs (AMD EPYC).", "a stretch of the search, which is many r²SCAN relaxations and elastic bands, in our DFT code (73 atoms): 5,784 s on 16 vCPUs (AMD EPYC).", "r²SCAN single point, in our DFT code, 4 runs (73 atoms): 11 to 29 s each on 16 vCPUs (AMD EPYC).", "a stretch of the search, which is many r²SCAN relaxations and elastic bands, in our DFT code (271 atoms): 5,216 s on 32 vCPUs (AMD EPYC).", "r²SCAN single point, at the higher cutoff and on the finer mesh, in our DFT code, 2 runs (271 atoms): 826 to 898 s each on 16 vCPUs (AMD EPYC).", "relaxations in r²SCAN and then in HSE06, in our DFT code (73 atoms): 142 s on 16 vCPUs (AMD EPYC).", "elastic bands in r²SCAN and then in HSE06, with their ends' relaxations, in our DFT code (73 atoms): 719 s on 16 vCPUs (AMD EPYC).", "HSE06 single point, in our DFT code (73 atoms): 130 s on 16 vCPUs (AMD EPYC)."]}